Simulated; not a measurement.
{"formula": "Bi2AsSe", "space_group": "P2/c", "property": "band gap", "method": {"name": "HSE06, without phonons or spin–orbit coupling, but for the values that name the coupling", "program": "dft", "known_error": "In our tests HSE06 closed several narrow gaps, of up to 0.3 eV, and an optical one of 0.75 eV. A zero can also be false where the real crystal has a lower symmetry."}, "notes": ["The calculation keeps the crystal's symmetry, so it could miss a gap that needs orbitals or charges to order, or atoms to pair."], "values": {"band_gap_eV": 0.0, "band_gap_with_spin_orbit_eV": 0.0}, "structure": {"cell": {"a": 6.049, "b": 6.083, "c": 12.651, "beta": 109.89}, "sites": [["Bi", "4g", 0.1383, 0.2104, 0.1134], ["Bi", "4g", 0.3544, 0.3151, 0.8739], ["As", "4g", 0.1692, 0.3329, 0.6363], ["Se", "4g", 0.3281, 0.1717, 0.3583]], "relaxed_in": "r²SCAN+rVV10", "starting_structure": "a calculated one from the Alexandria database"}, "ground_state": {"method": "r²SCAN+rVV10", "program": "dft", "energy_above_hull_meV_per_atom": 100, "band_gap_eV": 0.0, "band_gap_with_spin_orbit_eV": 0.0, "magnetic_order": "none"}, "notes_on_the_results": {"notes": ["When HSE06 is made self-consistent with spin–orbit coupling, there is still no gap."]}, "run_times": {"this_property": ["HSE06 single point with band energies (16 atoms, 50 k-points, bands at 10 k-points): 31 s on 32 vCPUs (AMD EPYC).", "r²SCAN+SOC single point with band energies (16 atoms, 72 k-points, with a search for the band edges over many further k-points): 95 s on 16 vCPUs (Intel Xeon).", "HSE06+SOC single point with band energies (16 atoms, 50 k-points, bands at 5 k-points): 24 min on 8 vCPUs (Intel Xeon).", "r²SCAN single point (16 atoms, 24 k-points): 36 s on 4 vCPUs (Intel Xeon).", "r²SCAN single point (16 atoms, 192 k-points): 11 s on 16 vCPUs (AMD EPYC).", "r²SCAN single point with band energies (16 atoms, 120 k-points, bands at 181 k-points): 17 s on 16 vCPUs (AMD EPYC).", "Together these used 4.1 vCPU-hours."]}}